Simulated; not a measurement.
{"formula": "Y5Fe2Ag", "space_group": "I4/mcm", "property": "altermagnetism and spin splitting", "method": {"name": "r²SCAN", "program": "dft", "known_error": "Its classing of a given order agreed with a second analysis for all 137 antiferromagnets in our tests, so it is as sure as the calculated order and structure."}, "notes": ["These values belong to the calculated collinear order, which may well not be the real one, and another order would have others.", "The remaining notes are on the crystal's structure and ground state.", "r²SCAN puts the magnetic metals Cr, Fe and Co too low in energy beside many of their compounds, so one that has been made can seem unstable, most of all where that element is among its competing phases.", "r²SCAN can give a metal moments that are too large, or that the real one lacks, and can choose the wrong order."], "caution": "The crystal's structure or ground state is in some doubt; see the notes after the results.", "values": {"is_altermagnet": false, "largest_spin_moment_within_a_sphere_μB": 2.55, "best_other_order_less_best_altermagnet_meV_per_magnetic_atom": -109}, "structure": {"cell": {"a": 7.406, "c": 14.769}, "sites": [["Y", "4c", 0, 0, 0], ["Y", "16l", 0.1737, 0.6737, 0.1404], ["Fe", "8h", 0.3907, 0.8907, 0], ["Ag", "4a", 0, 0, 0.25]], "relaxed_in": "r²SCAN", "starting_structure": "a calculated one from the Alexandria database"}, "ground_state": {"method": "r²SCAN", "program": "dft", "energy_above_hull_meV_per_atom": 77, "magnetic_order": "antiferromagnetic", "kind_of_order_is_decided_in_this_method": false}, "notes_on_the_results": {"notes": ["In the calculated order, spins are parallel out to 2.29 Å, and opposed in half of the Fe–Fe pairs at 4.25 Å and in all at 6.01 Å. The real crystal's pattern can be another.", "It isn't an altermagnet, since a translation takes one spin's atoms to the other's, which makes the two spins' bands the same at every k-point. Of the orders that were searched, the best altermagnet lies 109 meV per Fe higher. That compares the best order of each sort on the structure and k-points of the search's rougher runs, and so leaves out what each gains by relaxing.", "The remaining notes are on the crystal's structure and ground state.", "The magnetic order is undecided, since the lowest states are too close to rank with confidence.", "In its magnetic order, a distortion strains the crystal by up to 2.1% and shifts atoms by up to 0.02 Å, which is averaged out in the structure that is given."]}}